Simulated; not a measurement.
{"formula": "Mg4CdS5", "space_group": "I-4m2", "property": "Bader charges", "method": {"name": "r²SCAN, with Bader's analysis of the density", "program": "our DFT code", "known_error": "In our tests on over 100 crystals, our DFT code's and VASP's mean charges of an element differed by 0.01 e in the median, and by about 0.3 e at most, in perchlorates, where our DFT code's match a calculation with all the electrons."}, "notes": ["Sites are numbered by element in the order of the structure's list, and are given only where an element's atoms differ by 0.05 e or more.", "A Bader charge is not an oxidation state: in a salt it's usually smaller, and in an alloy it also counts how the atoms share the space.", "Our own script averages the atoms' charges, and gives any maximum of the density on a bond between two like atoms of a non-metal or metalloid to those atoms.", "The remaining notes are on the crystal's structure and ground state.", "The gap in r²SCAN is typically 20 to 30% too narrow, by our tests."], "structure": {"cell": {"a": 4.037, "c": 28.479}, "sites": [["Mg", "4e", 0, 0, 0.2009], ["Mg", "4e", 0, 0, 0.3974], ["Cd", "2a", 0, 0, 0], ["S", "2c", 0, 0.5, 0.25], ["S", "4f", 0, 0.5, 0.054], ["S", "4f", 0, 0.5, 0.6517]], "relaxed_in": "r²SCAN", "starting_structure": "a calculated one, made by putting other elements into a structure from the Materials Project or the Crystallography Open Database and relaxing it with the learned potential PET-OMat"}, "values": {"mean_charges_e": {"Mg": 1.68, "Cd": 0.93, "S": -1.53}, "charges_of_unlike_sites_e": {"S1": -1.68, "S2": -1.31, "S3": -1.67}, "mean_basin_volumes_Å3": {"Mg": 6.4, "Cd": 20.4, "S": 37.2}}, "ground_state": {"method": "r²SCAN", "program": "our DFT code", "energy_above_hull_meV_per_atom": 27, "magnetic_order": "none"}, "notes_on_the_results": {"notes": ["The remaining notes are on the crystal's structure and ground state.", "Another structure of this formula, one from Alexandria in space group P3m1, lies 5 meV per atom below the crystal."]}, "run_times": {"this_property": ["Our DFT code, r²SCAN single point with Bader charges (10 atoms, 243 k-points): 10 s on 4 vCPUs (AMD EPYC)."]}}